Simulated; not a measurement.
{"formula": "Sc2Au6Zn", "space_group": "P4_2/mnm", "property": "relaxed structure and formation energy", "method": {"name": "r²SCAN", "program": "our DFT code", "known_error": "On alloys and other crystals with few anions or none in our tests, it missed measured formation enthalpies by 0.05 eV per atom and volumes by 1.5% on average. Its competing phases and elements may have used any of our builds. Put on one zero, their energies agreed within 0.13 meV per atom in nine of ten, but about one magnetic run in fifty ended in another state."}, "notes": ["A learned potential took the relaxation's first steps, and DFT finished it. No distortion of lower symmetry was looked for, except any that an order of spins or orbitals brings, so the crystal may be unstable against one.", "The values with spin–orbit coupling rest on a further run, with no atom moved. All the others leave it out. In our tests on six compounds, our DFT code and VASP differed by 0.01 eV per atom on average in the coupling's effect on the formation energy.", "The hull is built from a list of measured and predicted phases of these elements, in the same method. Most of those were relaxed by a learned potential and then loosely by DFT, which in a few left the potential's cell as it was.", "In our tests the cohesive energies of 22 transition metals missed by 0.4 eV per atom on average, and a compound carries its elements' errors in proportion.", "The states at the Fermi level are averaged over about 0.1 eV.", "A label such as Au1 counts that element's sites, in the structure's order.", "The formation energy is relative to hcp Sc (ferromagnetic in r²SCAN, unlike the real metal; the moments lower that metal by about 40 meV per Sc atom), fcc Au and hcp Zn.", "Our list of phases has no other structure of this formula, so none was compared."], "structure": {"cell": {"a": 8.648, "c": 4.24}, "sites": [["Sc", "4f", 0.3083, 0.3083, 0], ["Au", "4g", 0.3628, 0.6372, 0], ["Au", "8i", 0.0222, 0.6723, 0], ["Zn", "2a", 0, 0, 0]], "relaxed_in": "r²SCAN", "before_relaxation": {"source": "a calculated one from the Alexandria database", "space_group": "P4_2/mnm", "cell": {"a": 8.725, "c": 4.285}, "sites": [["Sc", "4f", 0.3076, 0.3076, 0], ["Au", "4g", 0.3635, 0.6365, 0], ["Au", "8i", 0.0232, 0.6716, 0], ["Zn", "2a", 0, 0, 0]]}}, "values": {"formation_energy_eV_per_atom": -0.607, "energy_above_hull_meV_per_atom": 43, "cohesive_energy_eV_per_atom": 3.95, "band_gap_eV": 0.0, "states_at_fermi_level_per_eV_per_atom": 0.36, "unenhanced_sommerfeld_coefficient_mJ_per_K2_per_mol_of_atoms": 0.85, "density_g_per_cm3": 14.0, "volume_Å3_per_atom": 17.62, "magnetic_order": "none", "formation_energy_with_spin_orbit_eV_per_atom": -0.62, "band_gap_with_spin_orbit_eV": 0.0, "states_at_fermi_level_with_spin_orbit_per_eV_per_atom": 0.36, "dimensions_of_bonding": 3, "is_polar": false, "nearest_neighbours_Å": {"Au–Zn": 2.7, "Sc–Au": 2.83}, "neighbours": {"Sc": "10 Au at 2.83 to 2.98 Å and 2 Zn at 3.16 Å [cuboctahedron]", "Au1": "2 Zn at 2.70 Å, 4 Sc (2 at 2.88 and 2 at 2.98 Å) and 6 Au (2 at 2.96 and 4 at 3.02 Å)", "Au2": "3 Sc (2 at 2.83 and 1 at 2.86 Å), 1 Zn at 2.84 Å and 8 Au at 2.96 to 3.02 Å [cuboctahedron]", "Zn": "8 Au (4 at 2.70 and 4 at 2.84 Å) and 4 Sc at 3.16 Å [cuboctahedron]"}, "lowest_mixture_of_other_formulas": [{"formula": "ScAu2", "space_group": "I4/mmm", "share_of_atoms": 0.5, "formation_energy_eV_per_atom": -0.874, "structure_is_from": "the Materials Project"}, {"formula": "ScAu4", "space_group": "I4/m", "share_of_atoms": 0.278, "formation_energy_eV_per_atom": -0.582, "structure_is_from": "the Materials Project"}, {"formula": "AuZn", "space_group": "P2_13", "share_of_atoms": 0.222, "formation_energy_eV_per_atom": -0.232, "structure_is_by_analogy": true}], "energy_above_that_mixture_meV_per_atom": 43}, "notes_on_the_results": {"notes": ["The AuZn in the mixture lies 10 meV per atom below a measured form, which is in space group Pm-3m (COD 1510322).", "No lower state came from starting with parallel or opposed spins."]}, "run_times": {"relaxation_and_ground_state": ["The learned potential PET-MAD, first guess at the structure, which DFT may not use (18 atoms): 11 s on 4 vCPUs (Intel Xeon).", "Our DFT code, r²SCAN single point, 7 runs (18 atoms): from 22 s (108 k-points, light settings) to 59 s (256 k-points) on 4 vCPUs (Intel Xeon), summing to 4.4 min.", "Our DFT code, r²SCAN single point, 5 runs (spin-polarised, light settings): from 7 s (18 atoms, 108 k-points) to 34 s (36 atoms, 48 k-points) on 16 vCPUs, summing to 85 s.", "Our DFT code, r²SCAN relaxation, 2 runs (18 atoms, 6 steps): 10 s (108 k-points) and 34 s (256 k-points) on 16 vCPUs (Intel Xeon).", "Our DFT code, r²SCAN single point with band energies (18 atoms, 160 k-points, bands at 93 k-points): 22 s on 16 vCPUs (Intel Xeon).", "Our DFT code, r²SCAN single point with density of states (18 atoms, 64 k-points, 512-point k-mesh for the density of states): 15 s on 16 vCPUs (Intel Xeon).", "Our DFT code, r²SCAN+SOC single point with density of states (18 atoms, 64 k-points, 512-point k-mesh for the density of states): 27 s on 16 vCPUs (AMD EPYC).", "Together these used 70 vCPU-minutes."]}}